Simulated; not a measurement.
{"formula": "Cs2AgVS4", "space_group": "Fddd", "property": "relaxed structure and ground state", "method": {"name": "PBE+D3", "program": "dft", "in_general": "The crystal is relaxed with density functional theory in a plane-wave PAW code, using PBE+D3, with spin. That is PBE, a GGA functional, with the D3(BJ) correction for dispersion forces. DFT starts from a learned potential's guess (PET-MAD or PET-OMat) where that lies near the starting structure, and from the starting structure too where the guess goes far. A few collinear magnetic orders are tried wherever a moment survives, and the relaxation keeps the starting symmetry unless such an order lowers it. All this is at 0 K, for perfectly ordered crystals, without zero-point energy, spin–orbit coupling or a Hubbard U."}, "structure": {"origin_choice": 2, "cell": {"a": 5.781, "b": 13.976, "c": 24.01}, "sites": [["Cs", "16g", 0.125, 0.125, 0.4457], ["Ag", "8a", 0.125, 0.125, 0.125], ["V", "8b", 0.125, 0.125, 0.625], ["S", "32h", 0.0803, 0.2821, 0.9286]], "relaxed_in": "PBE+D3", "starting_structure": "a measured one from the Crystallography Open Database", "before_relaxation": {"space_group": "Fddd", "origin_choice": 2, "cell": {"a": 5.846, "b": 13.943, "c": 24.241}, "sites": [["Cs", "16g", 0.125, 0.125, 0.446], ["Ag", "8a", 0.125, 0.125, 0.125], ["V", "8b", 0.125, 0.125, 0.625], ["S", "32h", 0.0788, 0.2821, 0.9278]]}}, "values": {"volume_Å3_per_atom": 30.31, "density_g_per_cm3": 3.79, "formation_energy_eV_per_atom": -0.987, "band_gap_eV": 1.41, "least_direct_gap_eV": 1.58, "magnetic_order": "none"}, "measured": ["Measured at an unlisted temperature: a = 5.846 Å, b = 13.943 Å and c = 24.241 Å (Tillinski et al., Zeitschrift für anorganische und allgemeine Chemie, 1998; COD 1509287). The relaxed volume is 1.8% smaller. In the measured cell, the relaxed fractional coordinates put every atom within 0.03 Å of its measured place."], "notes_on_the_results": {"notes": ["Relaxed Cs₂AgVS₄: space group Fddd, 16 atoms in the primitive cell, 30.31 Å³ per atom, 3.79 g/cm³", "Neighbours: Cs has 8 S at 3.45 to 3.86 Å. Ag has 4 S at 2.50 Å and 2 V at 2.89 Å [AgS₄ tetrahedron, angles 94 to 118°]. V has 4 S at 2.18 Å and 2 Ag at 2.89 Å [VS₄ tetrahedron, angles 107 to 114°]. S has 1 V at 2.18 Å, 1 Ag at 2.50 Å (V–S–Ag 76°) and 4 Cs at 3.45 to 3.86 Å.", "Formation energy: −0.987 eV per atom, from bcc Cs (space group Im-3m), fcc Ag (space group Fm-3m), bcc V (space group Im-3m) and orthorhombic S₈ (space group Fddd).", "Magnetism: no moments survive from a start with parallel spins.", "Band gap (PBE+D3): 1.41 eV, indirect, from a point near k = (0.52, 0, 0.06) to Γ. The least direct gap is 1.58 eV, at a point near k = (0.5, 0, 0.05). Here k is in the reciprocal axes of the conventional cell."]}, "run_times": {"this_calculation": ["PBE+D3 single point, 2 runs (16 atoms): 13 s (20 k-points, spin-polarised) and 23 s (80 k-points) on 4 vCPUs (AMD EPYC).", "PBE+D3 relaxation (16 atoms, 20 k-points, 6 steps): 16 s on 4 vCPUs (AMD EPYC).", "PBE+D3 single point with band energies, 2 runs (16 atoms, 20 k-points): 24 s (bands at 45 k-points) and 29 s (bands at 35 k-points) on 4 vCPUs (AMD EPYC).", "PBE+D3 single point with band energies (16 atoms, 20 k-points, bands at 55 k-points): 10 s on 16 vCPUs (AMD EPYC).", "s-dftd3, D3 dispersion energies at several volumes (16 atoms): 1 s on 4 vCPUs (AMD EPYC).", "Together these used 9.7 vCPU-minutes."]}}